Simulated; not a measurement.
{"formula": "HgCdCl2", "space_group": "R-3m", "property": "effective masses", "method": {"name": "r²SCAN+rVV10 without spin–orbit coupling or phonons, as the bare bands' conductivity masses, averaged over each edge's carriers at 300 K", "program": "The DFT code and BoltzTraP2 26.3.1", "known_error": "In our tests against HSE06 with spin–orbit coupling, r²SCAN's mean masses were 8% off for the electrons of 12 semiconductors and 13% off for the holes of nine, which were mostly too light."}, "notes": ["A carrier's mass is the harmonic mean over directions.", "The distance to the next band is the least at one k-point, among the states within 0.1 eV of the edge.", "Values are capped at 50 mₑ. A heavier mass is only rough, and the interpolation's noise can make it far too light.", "Coordinates of k are in the reciprocal axes of the conventional cell.", "The remaining notes are on the crystal's structure and ground state.", "The gap of a halide in r²SCAN+rVV10 is typically 25 to 35% too narrow, by our tests."], "caution": "The crystal's structure or ground state is in some doubt; see the notes after the results.", "structure": {"cell": {"a": 3.756, "c": 30.317}, "sites": [["Hg", "3a", 0, 0, 0], ["Cd", "3b", 0, 0, 0.5], ["Cl", "6c", 0, 0, 0.1179]], "relaxed_in": "r²SCAN+rVV10", "starting_structure": "a calculated one from the Alexandria database"}, "values": {"electron_mass_mₑ": 0.41, "electron_masses_by_direction_mₑ": {"in the ab plane": 0.44, "along c": 0.36}, "electron_density_of_states_mass_mₑ": 0.41, "effective_density_of_conduction_states_at_300_K_per_cm3": 6.5e+18, "conduction_bottom_at": "zone-boundary point k = (0, 0, 1.5)", "distance_to_the_next_conduction_band_eV": 2.41, "hole_mass_mₑ": 0.85, "hole_masses_by_direction_mₑ": {"in the ab plane": 0.56, "along c": "over 50"}, "hole_density_of_states_mass_mₑ": 2.9, "effective_density_of_valence_states_at_300_K_per_cm3": 1.2e+20, "valence_top_at": "near k = (0.33, 0.33, 0)", "distance_to_the_next_valence_band_eV": "over 3"}, "ground_state": {"method": "r²SCAN+rVV10", "program": "dft", "energy_above_hull_meV_per_atom": 108, "magnetic_order": "none"}, "notes_on_the_results": {"notes": ["Holes, whose edge lies at a point near k = (0.33, 0.33, 0): 0.56 mₑ in the ab plane and 660 along c, with a harmonic mean of 0.85. Their density-of-states mass, with all bands and valleys, is 2.90 mₑ. At the edge's own wavevector, the next band lies 3.29 eV lower. Among the states within 0.1 eV of the edge, that vertical distance falls to about 3.10 eV.", "The remaining notes are on the crystal's structure and ground state.", "The crystal's strongest bonds, judged by their lengths, formed layers before its relaxation, and now form a three-dimensional network."]}, "run_times": {"this_property": ["r²SCAN+rVV10 single point with band energies, 4 runs (4 atoms, 100 k-points): from 3 s (bands at 1 k-point) to 8 s (bands at 186 k-points) on 4 vCPUs (AMD EPYC), summing to 24 s.", "r²SCAN+rVV10 single point with band energies, 2 runs (4 atoms, 100 k-points, bands at 320 k-points): 4 to 10 s each on 16 vCPUs.", "BoltzTraP2, band interpolation and Boltzmann transport (4 atoms, 2 bands, 455 irreducible k-points): 7 s on 4 vCPUs (Intel Xeon).", "Together these used 5.8 vCPU-minutes."]}}